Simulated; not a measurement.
{"formula": "Ba2LaTaO6", "space_group": "P2_1/c", "property": "surface energy and band edges", "of": {"face": "(0 1 0)", "termination": "O, with O at 0.23 Å and Ba2LaTaO2 at 1.59 Å beneath it as cut"}, "method": {"name": "r²SCAN on a slab, with HSE06 for the band edges that are marked so", "program": "dft", "known_error": "In our tests on ten faces, ionisation energies were on average 0.4 eV off in HSE06 and 0.8 in r²SCAN, and up to 1.1 and 1.7 too low (MgO), and seven faces' affinities 0.3 and 0.4 eV off on average, and up to 0.9 and 1.2; the surface energy is untested."}, "notes": ["The band edges are the crystal's own, and leave out the face's states in the gap.", "The cut isn't flat, but goes round some atoms.", "The cut breaks 18.8 Ba–O (2.83 to 3.35 Å), 3.8 La–O (2.39 Å) and 3.8 Ta–O (2.00 Å) bonds per nm², besides 3.8 Ba–O (3.44 Å) contacts, for the two new faces together.", "The slab is bare and stoichiometric. A learned potential (PET-OMat) chose its cut and starting positions, from which r²SCAN relaxed it, with its middle held. A reconstruction may have been missed.", "The values leave out spin–orbit coupling.", "The remaining notes are on the crystal's structure and ground state.", "In a wide-gap oxide of Ti, V, Nb, Ta, Mo or W, the gap in r²SCAN is typically 0 to 15% below the measured edge of absorption, by our tests."], "caution": "Some of these results are doubtful; see the notes after them.", "values": {"surface_energy_J_per_m2": 1.0, "ionisation_energy_eV": 5.73, "electron_affinity_eV": 1.6, "ionisation_energy_hse06_eV": 6.42, "electron_affinity_hse06_eV": 1.31, "gap_at_face_eV": 3.93, "filled_surface_states_above_valence_top_eV": 0.2, "tensile_surface_stress_averaged_over_directions_N_per_m": 1.2, "outer_atoms_move_out_from_slab_middle_A": {"O": -0.53}}, "structure": {"cell": {"a": 6.165, "b": 6.097, "c": 10.537, "beta": 125.15}, "sites": [["Ba", "4e", 0.2585, 0.0067, 0.752], ["La", "2a", 0, 0, 0], ["Ta", "2d", 0.5, 0, 0.5], ["O", "4e", 0.2029, 0.0045, 0.2737], ["O", "4e", 0.3053, 0.7222, 0.0387], ["O", "4e", 0.3227, 0.2395, 0.5391]], "relaxed_in": "r²SCAN", "starting_structure": "a calculated one from the Materials Project", "slab": {"atoms": 60, "thickness_A": 18.3, "surface_cell": {"a": 6.16, "b": 8.62, "gamma": 89.3}}}, "ground_state": {"method": "r²SCAN", "program": "dft", "energy_above_hull_meV_per_atom": 0, "magnetic_order": "none"}, "notes_on_the_results": {"notes": ["The surface stress isn't converged with thickness: a thinner slab gives 0.9 N/m."]}, "run_times": {"this_property": ["The learned potential PET-OMat, first guess at the structure, which DFT may not use (20 atoms): 9 s on 4 vCPUs (AMD EPYC).", "The learned potential PET-OMat, screening and relaxations of candidate slabs, 3 runs (at most 128 atoms): from 85 s (1 face) to 8.2 min (14 faces) on 16 vCPUs, summing to 12 min.", "r²SCAN relaxation in a fixed cell, 6 runs (cell with vacuum): from 21 s (40 atoms, 6 k-points, 9 steps) to 1.8 min (120 atoms, 4 k-points, 10 steps) on 16 vCPUs (AMD EPYC), summing to 5.4 min.", "r²SCAN single point, 8 runs (cell with vacuum): from 15 s (40 atoms, 12 k-points) to 71 s (120 atoms, 6 k-points) on 16 vCPUs, summing to 4.7 min.", "r²SCAN single point, 5 runs: from 15 s (20 atoms, 48 k-points) to 25 s (40 atoms, 4 k-points, cell with vacuum) on 4 vCPUs (AMD EPYC), summing to 99 s.", "r²SCAN single point with band energies, 3 runs (cell with vacuum): from 72 s (60 atoms, 12 k-points, bands at 20 k-points) to 2.8 min (120 atoms, 6 k-points, bands at 17 k-points) on 16 vCPUs (AMD EPYC), summing to 6.0 min.", "r²SCAN single point with band energies, 2 runs (20 atoms, bands at 1 k-point): 9 s (18 k-points) and 12 s (24 k-points) on 4 vCPUs (AMD EPYC).", "HSE06 single point with band energies (20 atoms, 18 k-points, bands at 4 k-points): 34 s on 16 vCPUs (Intel Xeon).", "HSE06 single point, 3 runs (cell with vacuum): from 31 s (40 atoms, 4 k-points) to 88 s (80 atoms, 2 k-points) on 16 vCPUs (AMD EPYC), summing to 2.7 min.", "Together these used 8.5 vCPU-hours.", "These runs were for 3 cuts of its faces together."]}}